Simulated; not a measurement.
{"formula": "Nd3Ga3Ge2O10S3", "space_group": "P-62c", "property": "the band gap in the modified Becke–Johnson potential, a semilocal stand-in for a hybrid", "method": {"name": "the mBJ potential, starting from the crystal as relaxed in r²SCAN", "program": "VASP 6.6.1", "run_in": "mBJ", "in_general": "Tran and Blaha's potential (2009) is made for gaps. It is self-consistent on the ground state's structure and magnetic order, without spin–orbit coupling. In our tests against measured gaps, it erred by 0.2 eV without bias for 29 common s–p semiconductors, where r²SCAN was 0.55 too low. mBJ averaged 0.7 too low for wide-gap insulators, 0.4 for empty d shells and 1.3 for copper(I). Open d shells can be far off. VASP gives the potential and its levels, and our own scripts find the band edges.", "caveats": ["The authors of mBJ fitted its two parameters to the measured band gaps of 23 solids, and this crystal may have been among them.", "The starting structure is from Yan et al., Dalton Transactions, 2025, doi:10.1039/d5dt01100k, with one misprinted coordinate corrected.", "Our PAW files hold the 4f electrons of Nd in the core, as those of a trivalent ion, so its 4f moments and levels are left out unless a method treats that shell by name."]}, "values": {"band_gap_in_mBJ_in_eV": 4.79, "excess_of_the_least_direct_gap_over_the_band_gap_in_mBJ_in_eV": null}, "structure": {"cell": {"a": 10.06, "c": 7.357}, "sites": [["Nd", "6h", 0.0305, 0.3857, 0.25], ["Ga", "6g", 0.8096, 0, 0], ["Ge", "4f", "1/3", "2/3", 0.0065], ["O", "2c", "1/3", "2/3", 0.25], ["O", "6g", 0.1778, 0, 0], ["O", "12i", 0.159, 0.5034, 0.5371], ["S", "6h", 0.0203, 0.6917, 0.25]], "relaxed_in": "r²SCAN", "starting_structure": "a measured one, from a paper's table"}, "notes_on_the_results": {"notes": ["Band gap in mBJ, by VASP, on the structure that r²SCAN gave: 4.79 eV. Whether it is direct is left open, since the calculated cell is nearly 2 copies of a smaller one, whose bands it folds together.", "The potential's strength c, which follows from the cell's mean of |∇ρ|/ρ, is 1.36. Becke and Johnson's own potential has c = 1.", "Band gap in r²SCAN itself, by our DFT code in the ground state: 3.77 eV."]}, "run_times": {"this_calculation": ["VASP, mBJ ground state and band-edge search (42 atoms, 3×3×3 k-mesh): 25 min on 16 vCPUs (AMD EPYC)."]}}